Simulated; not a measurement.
{"formula": "CaO2", "space_group": "Immm", "property": "electric field gradients and quadrupole couplings", "method": {"name": "r²SCAN", "program": "dft", "known_error": "In our tests on 74 crystals, 83 quadrupole couplings of various elements lay typically 10% from the measured ones, and within 25% four times in five, though small ones can be far off."}, "notes": ["The gradients are for atoms at rest. Vzz is the tensor's principal value of largest size. A coupling is the size of eQVzz/h, for the isotope's tabulated quadrupole moment Q (Stone, IAEA, INDC(NDS)-0833, 2021).", "The remaining notes are on the crystal's structure and ground state.", "The gap in r²SCAN is typically 20 to 30% too narrow, by our tests."], "caution": "Some of these results are doubtful; see the notes after them.", "structure": {"cell": {"a": 3.995, "b": 4.177, "c": 4.564}, "sites": [["Ca", "2a", 0, 0, 0], ["O", "4h", 0, 0.1785, 0.5]], "relaxed_in": "r²SCAN", "starting_structure": "a calculated one from the Alexandria database"}, "values": {"sites": {"Ca": {"Vzz_1e21_V_per_m2": 1.46, "asymmetry": 0.91, "isotope": "43Ca", "quadrupole_coupling_size_MHz": 1.44, "highest_NQR_line_MHz": 0.28}, "O": {"Vzz_1e21_V_per_m2": 30.2, "asymmetry": 0.07, "Vzz_axis": "along b (towards a neighbouring O)", "isotope": "17O", "quadrupole_coupling_size_MHz": 18.7, "highest_NQR_line_MHz": 5.61}}}, "ground_state": {"method": "r²SCAN", "program": "dft", "energy_above_hull_meV_per_atom": 21, "magnetic_order": "none"}, "notes_on_the_results": {"notes": ["By Löwdin's projections, O's p orbital along the axis of Vzz holds 1.04 electrons, and the two across it 1.83 each on average. These counts move charge from anions to cations, so they compare only between sites with like neighbours, and to about 0.03 electron. In our tests such counts followed large changes of a gradient, but not always those of about 10%.", "Where the asymmetry is near 1, Vzz's sign and axis say little.", "The remaining notes are on the crystal's structure and ground state.", "The crystal lies 21 meV per atom above another structure of this formula, one from OQMD in space group C2/c."]}, "run_times": {"this_property": ["r²SCAN single point with electric field gradients (3 atoms, 10×10×10 k-mesh): 3 s on 4 vCPUs (AMD EPYC).", "r²SCAN single point (3 atoms, 10×10×10 k-mesh): 4 s on 4 vCPUs (AMD EPYC).", "Together these used 28 vCPU-seconds."]}}